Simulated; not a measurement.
{"material": "amorphous Al₅₆Si₂₃Ca₂₁ oxide", "nominal_atomic_percent": {"Al": 22.31, "Ca": 8.37, "O": 60.16, "Si": 9.16}, "how_its_cells_were_made": "The learned potential PET-MAD-S 1.6 cooled 6 melts of about 98 atoms (starting temperature 3500 to 4300 K) at 78 to 95 K/ps, with its pressure corrected to DFT's, to 45% of their starting temperature, and then to 300 K in a few ps. VASP, in r²SCAN+rVV10 without spin, then relaxed each glass's atoms and volume at 0 K. Springs kept the hot anions from pairing. So fast a quench leaves more disorder than a real glass has, and the composition may really crystallise or unmix.", "cell": "Number 4 of 6. One cell's values scatter about the glass's.", "atoms_in_the_cell": {"Al": 22, "Ca": 8, "O": 59, "Si": 9}, "structure": {"method": "A learned potential's quench, last relaxed in r²SCAN+rVV10 by our DFT code.", "cubic_cell_side_angstrom": 10.786, "positions_angstrom": {"Al": [[3.95, 1.94, 1.76], [5.84, 4.65, 1.65], [9.66, 10.69, 10.45], [7.07, 2.83, 6.07], [5.27, 1.04, 4.36], [3.2, 10.29, 3.65], [0.38, 9.86, 4.27], [9.69, 6.94, 3.9], [8.31, 3.72, 1.73], [10.26, 7.52, 0.7], [2.57, 9.91, 6.65], [4.04, 3.88, 10.28], [0.56, 0.43, 7.37], [5.72, 10.27, 1.7], [8.78, 9.17, 2.13], [6.38, 4.91, 8.29], [10.08, 1.9, 5.49], [0.51, 7.87, 7.99], [8.47, 7.23, 8.93], [9.23, 4.84, 9.97], [8.22, 1.03, 3.48], [10.19, 2.28, 8.82]], "Ca": [[3.93, 2.54, 7.22], [3.96, 0.17, 9.72], [5.41, 7.23, 10.34], [8.82, 9.14, 6.08], [2.82, 5.84, 1.63], [5.8, 7.73, 3.25], [6.72, 2.14, 9.8], [0.41, 2.94, 1.45]], "O": [[3.78, 1.27, 3.41], [8.31, 1.69, 5.24], [4.36, 9.47, 2.62], [5.53, 2.31, 5.45], [4.19, 2.4, 9.43], [2.08, 9.85, 0.21], [1.05, 9.45, 7.45], [3.29, 7.5, 10.57], [2.36, 1.5, 1.14], [10.77, 0.74, 0.77], [1.17, 7.49, 1.31], [10.2, 5.32, 3.93], [6.53, 0.62, 3.25], [9.57, 7.81, 7.73], [10.26, 0.44, 8.87], [10.45, 8.3, 4.68], [2.42, 4.59, 10.5], [7.07, 9.14, 2.08], [9.31, 10.36, 3.36], [10.59, 2.19, 7.12], [6.95, 3.79, 0.63], [1.59, 6.77, 7.19], [8.79, 2.22, 2.38], [0.04, 5.08, 9.13], [5.86, 6.22, 7.23], [9.41, 7.52, 2.29], [6.02, 0.19, 8.69], [9.69, 9.21, 0.58], [2.12, 9.69, 4.94], [4.54, 10.42, 5.16], [4.71, 7.81, 5.4], [9.19, 6.68, 10.43], [10.61, 0.18, 5.63], [4.05, 9.3, 7.4], [0.1, 2.76, 4.22], [7.23, 4.65, 2.92], [7.98, 6.8, 4.45], [5.14, 1.0, 0.94], [1.29, 4.62, 5.57], [1.64, 4.37, 2.86], [5.69, 5.64, 4.61], [5.19, 6.24, 1.66], [4.33, 3.66, 1.36], [9.64, 4.43, 0.9], [1.44, 10.39, 2.76], [2.33, 0.8, 7.22], [5.58, 9.5, 10.77], [7.91, 5.55, 8.81], [8.84, 3.08, 9.47], [5.2, 5.01, 9.61], [7.92, 0.09, 10.38], [6.7, 9.34, 6.23], [0.73, 7.99, 9.74], [7.81, 4.3, 5.53], [6.46, 3.26, 7.68], [7.26, 8.47, 9.18], [0.88, 2.71, 9.67], [2.28, 4.26, 7.93], [3.62, 5.42, 6.11]], "Si": [[1.42, 0.18, 1.23], [0.64, 4.3, 4.12], [2.11, 5.36, 6.71], [4.96, 6.28, 5.93], [1.92, 8.2, 0.02], [1.36, 4.21, 9.32], [5.14, 9.24, 6.19], [7.31, 5.32, 4.44], [6.74, 9.94, 9.68]]}}, "density": {"method": "The volume that VASP's r²SCAN+rVV10 gave after the learned potential's quench.", "known_error": "It was 4% from the measured density (root mean square) in 45 oxide glasses and dense films.", "g_per_cm3": 2.79}, "thermal_conductivity": {"method": "Calculated by the harmonic theory of Allen and Feldman, in r²SCAN+rVV10 without spin, by our plane-wave PAW DFT code. That relaxed the cell's atoms again at its volume, to 0.003 eV/Å, and found its force constants by perturbation theory, at 500 eV and Γ. They were interpolated to 4×4×4 wavevectors, with the long-ranged forces of the Born charges. A mode's diffusivity sums its couplings to the others by the heat flux, and we gave that sum's delta function a Gaussian's standard deviation of 1.4 meV, which is four spacings of the lower half of the modes. The modes have Bose–Einstein statistics, and the structure is frozen at every temperature. Anharmonicity, the long free paths of sound waves, any electrons' heat and a film's interfaces are left out.", "known_error": "It usually reads low, and it failed its check on films. For about 55 bulk oxide glasses at room temperature, it gave a median 0.8 of the measured value, and 0.65 to 1.1 for eight in ten. About a quarter of those were measured as diffusivities, which we multiplied by our own heat capacities. For 19 oxide and nitride films the median was 0.8 too, but that range was 0.5 to 1.6, and it predicted the changes between one laboratory's films no better than assuming none. In–Zn and In–Ga–Zn oxides read 0.45 to 0.75, and no oxide of Hf or Zr could be checked. Other temperatures are nearly unchecked, and the cold values can be much lower still, as Si₃N₄'s was at 100 K.", "at_300_k_w_per_m_k": 1.05, "along_x_y_and_z_at_300_k_w_per_m_k": [1.14, 1.03, 0.967], "by_temperature_w_per_m_k": {"100 K": 0.488, "150 K": 0.706, "200 K": 0.858, "250 K": 0.967, "300 K": 1.05, "400 K": 1.15, "500 K": 1.21, "600 K": 1.24}}, "dielectric_response": {"method": "Perturbation theory in r²SCAN+rVV10 by our DFT code, on a shifted 2×2×2 mesh, with the ions' part from the harmonic modes at Γ. One soft mode can dominate that part in a cell.", "known_error": "These weren't themselves checked against measurements. In 356 oxide cells both constants were a median 2% above those of a method in VASP, whose static constant erred by about 25% against measured oxides. That one was 1.6 to 1.8 times too high for five of nine films with much La or Zr, and only 0.4 to 0.6 of the four highest measured constants, those of Nb₂O₅, SrTa₂O₆, LaLuO₃ and a bismuth borate.", "electronic_dielectric_constant": 2.63, "static_dielectric_constant": 7.8, "mean_born_charges_e": {"Al": 2.63, "Ca": 2.35, "O": -1.77, "Si": 3.1}}, "run_times": ["r²SCAN+rVV10 relaxation, perturbation theory with a field and Allen–Feldman sums in our DFT code (98 atoms): 377 s on 16 vCPUs (AMD EPYC)."]}